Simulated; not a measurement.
{"formula": "TlCuCrS3", "space_group": "P2_1/m", "property": "band gap", "method": {"name": "HSE06, without phonons or spin–orbit coupling", "program": "dft", "known_error": "In our tests HSE06 left no gap in two magnets that are measured to have one of about 1 eV or more."}, "notes": ["The calculation keeps the crystal's symmetry, so it could miss a gap that needs orbitals or charges to order, or atoms to pair.", "The remaining notes are on the crystal's structure and ground state.", "Without a U, r²SCAN can turn an insulating sulfide or selenide with moments into a metal, as r²SCAN did GaV₄S₈ in our tests, though most such metals had no gap in HSE06 either.", "r²SCAN can give a metal moments that are too large, or that the real one lacks, and can choose the wrong order."], "values": {"band_gap_eV": 0.0}, "structure": {"cell": {"a": 8.084, "b": 3.601, "c": 9.09, "beta": 113.04}, "sites": [["Tl", "2e", 0.2341, 0.25, 0.2487], ["Cu", "2e", 0.0806, 0.25, 0.6029], ["Cr", "2e", 0.6807, 0.25, 0.1485], ["S", "2e", 0.1228, 0.25, 0.8638], ["S", "2e", 0.5259, 0.25, 0.8662], ["S", "2e", 0.7727, 0.25, 0.4413]], "relaxed_in": "r²SCAN", "starting_structure": "a calculated one from the Alexandria database"}, "ground_state": {"method": "r²SCAN", "program": "dft", "energy_above_hull_meV_per_atom": 41, "band_gap_eV": 0.0, "band_gap_with_spin_orbit_eV": 0.0, "magnetic_order": "ferromagnetic"}, "notes_on_the_results": {"notes": ["Neither spin has a gap at the Fermi level in HSE06."]}, "run_times": {"this_property": ["HSE06 single point with band energies, 2 runs (12 atoms, 72 k-points, bands at 11 k-points, spin-polarised): 2.0 to 2.2 min each on 16 vCPUs (Intel Xeon).", "PBEsol+U single point, 6 runs (12 atoms, 12 k-points, spin-polarised): 6 to 14 s each on 4 vCPUs, summing to 48 s.", "PBEsol+U search for the lowest filling of the orbitals (12 atoms, 12 k-points, spin-polarised, light settings): 6 s on 4 vCPUs (Intel Xeon).", "Together these used 71 vCPU-minutes."]}}